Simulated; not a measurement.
{"formula": "CdCrO4", "space_group": "Cmcm", "property": "band gap under pressure", "method": {"name": "r²SCAN, from cells of slightly less and more volume with the shape and atoms relaxed, at 0 K", "program": "dft", "known_error": "In our tests of r²SCAN on nine mostly stiff crystals without moments, the gap's dE/d ln V was on average 1.0 eV from the measured one and its dE/dP 7 meV per GPa, though a soft crystal's error per GPa can be many times that."}, "notes": ["The remaining notes are on the crystal's structure and ground state.", "The gap in r²SCAN is typically 20 to 30% too narrow, by our tests."], "structure": {"cell": {"a": 5.678, "b": 8.697, "c": 6.963}, "sites": [["Cd", "4a", 0, 0, 0], ["Cr", "4c", 0, 0.361, 0.25], ["O", "8f", 0, 0.2555, 0.0596], ["O", "8g", 0.2424, 0.4709, 0.25]], "relaxed_in": "r²SCAN", "starting_structure": "a calculated one from the Materials Project"}, "values": {"gap_slope_with_pressure_meV_per_GPa": -26.0, "gap_slope_with_log_volume_eV": 1.37, "least_direct_gap_slope_with_log_volume_eV": 1.37, "hydrostatic_bulk_modulus_GPa": 52.6}, "ground_state": {"method": "r²SCAN", "program": "dft", "energy_above_hull_meV_per_atom": 0, "band_gap_eV": 2.45, "magnetic_order": "none"}, "notes_on_the_results": {"notes": ["With 2% less and more volume (steps of 0.02 in ln V), and the shape and atoms relaxed, the pressure changes by +1.07 and −1.04 GPa, which is a bulk modulus of 52.6 GPa. Each 1% of volume changes a by 0.01%, b by 0.59% and c by 0.40%.", "The r²SCAN gap changes by −25 meV when squeezed and by +29 meV when stretched, so dE/d ln V is 1.37 eV and dE/dP is −26.0 meV per GPa.", "The gap stays direct, so the least direct gap has nearly the same slope."]}, "run_times": {"this_property": ["r²SCAN relaxation in a fixed cell, 6 runs (12 atoms, 240 k-points): from 10 s (2 steps) to 16 s (6 steps) on 16 vCPUs (AMD EPYC), summing to 76 s.", "r²SCAN single point with band energies, 3 runs (12 atoms): from 12 s (60 k-points, bands at 32 k-points) to 13 s (48 k-points, bands at 45 k-points) on 4 vCPUs (AMD EPYC), summing to 37 s.", "Together these used 23 vCPU-minutes."]}}